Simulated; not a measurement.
{"defect": "a dangling bond on Si, backed by two Si and one O", "passivant": "CH₃", "place": "0.5 Å into the Si from interface 4, the lower (001) face of Si under SiO₂", "stack": "HfO₂/SiO₂ on Si(001)", "series": ["one dangling bond's passivants (at H114, a dangling bond on Si, backed by two Si and one O) in a stack of HfO₂/SiO₂ on Si(001), by the passivant", "CH₃ on the dangling bonds in a stack of HfO₂/SiO₂ on Si(001)", "CH₃, at the dangling bond that H114 leaves in a stack of HfO₂/SiO₂ on Si(001), and in stacks of the same bonding, by the channel's share of Ge"], "model": "The clean cell has 289 atoms and is 10.9 × 10.9 Å in the plane. It repeats 16 Å of Si, 6 Å of amorphous SiO₂, 10 Å of amorphous HfO₂ and 6 Å of amorphous SiO₂, with no vacuum. The cell is a periodic stack of 16 Å of Si(001), at its own r²SCAN lattice in the plane, and 10 Å of amorphous HfO₂, of about 9.5 g/cm³, with 6 Å of amorphous SiO₂ between them on each side. The channel's two faces have 24 Si–O and 4 Si–H bonds, and 2 Si–Si between their own atoms. The film has just enough oxygen to close every shell. The learned potentials NEP89 and PET-MAD melted the film and cooled it over about 160 ps, with restraints that kept the faces' chosen bonds, the layers and a small dipole, and kept it from crystallising. It was chosen from several such quenches for a clean gap and a weak field in the channel, in r²SCAN. r²SCAN made and undid 24 defects in it, to let it settle, and relaxed its atoms and its period. A real interface has many local structures, and this is only one model.", "method": "Plane-wave PAW DFT in our DFT code, with waves that fade out about a cutoff of 510 eV and end at 561, the one k-point (¼, ¼, ¼) and 0.01 eV of Gaussian smearing. The meta-GGA r²SCAN and the screened hybrid HSE06 each relaxed all the atoms, at a fixed lattice. The learned potential PET-MAD, which knows no charge, relaxed 10 starts of the bare defect and 72 with the passivant, and proposed their forms. Rough neutral single points, and then the relaxed states' orbitals, suggested which charges could be stable with the Fermi level between about -1.6 and 2.7 eV on HSE06's scale below. No charge past ±4 was tried, nor past ±2 in a cell that differs from the clean one only by an O atom or an added H. r²SCAN relaxed the likeliest forms, and any that were built by rule, with the charge +1, 0 or −1 when bare and 0 with the passivant. In each charge that the passivated one held, it also relaxed any new form among the lowest two that another learned potential found from those forms and 32 or more distortions. For the passivated defect that search had two rounds, whose starts and forms are counted together, repeats included. The second had more and other distortions, and handed up to twice as many forms to r²SCAN. HSE06 relaxed the lowest of them, and further starts. Each charge's lowest state was then solved again with a free spin and a search for lower electronic states. A charge counts only if it stays at the defect, and its periodic images are removed by this study's own solution of Komsa and Pasquarello's model for layered dielectrics. The single points are only of the charges that HSE06 holds. So small a cell can't show a shallow level. A layer's band edges are calculated apart, in the same functional on a k-mesh, and lined up by the potential at its inner atoms. They are the bulk material's, and lack a thin layer's confinement, though a monolayer's are those of the lone sheet. A crystal's have r²SCAN's shift from spin–orbit coupling, which nothing else has, and a glass's lie in the tails of its bands. No energy has vibrations or temperature.", "known_errors": "Against 10 measured activation energies of H₂'s reaction with dangling bonds and of the H's loss, with zero-point terms, HSE06 was 0.35 eV off on average (16% of their size). That missed our marks, but beat predicting no change between like cases. The others' mean misses were: HISS 0.36 eV (17%), r²SCAN 0.39 eV (18%). At the Si and Ge of a channel, its barriers counted from H₂ in the gas were on average 0.33 eV too low (21%), and its energies to free an H atom 0.48 eV too high (18%). Some of the measured barriers count from H₂ dissolved in the oxide, which could move that first error by 0.1 eV (6%) either way. Those are all in Si, SiGe, SiC or SiO₂, and no other material's, passivant's or step's energy was checked. r²SCAN's anharmonic X–H stretches were on average 2.6% from 12 measured ones, some of them on free surfaces. That failed our check, as it did no better between like cases than predicting no change. Against 10 measured levels of dangling bonds at Si and SiC under SiO₂, HSE06 was 0.58 eV off on average (28% of the gap). That failed our check, as it did no better between like cases than predicting no change. On Si its +1/0 levels were on average 0.31 eV too low (28%), and its 0/−1 levels 0.13 eV too high (12%). On SiC those of a C adatom over a second-layer C, which may not be the measured centre, were 2.01 eV too high (62%). Against 46 measured levels of main-group defects in bulk crystals, placed in the middle of such stacks' channels, HSE06 gave a value for 43, and was 0.13 eV off on average (7% of the gap). That missed our marks, but beat predicting no change between like cases. Against 24 measured levels of transition metals placed likewise, HSE06 was 0.18 eV off on average (13% of the gap). That passed our check. Against 9 measured levels in insulators, which are less surely assigned, HSE06 gave a value for 7, and was 0.54 eV off on average (8% of the insulator's calculated gap), mostly too low. That missed our marks, but beat predicting no change between like cases. Against 36 measured valence offsets at insulators, HSE06 was 0.73 eV off on average (36% of their size), mostly too low. That missed our marks, but beat predicting no change between like cases. HSE06's isotropic hyperfine couplings were a median of 22% from 9 measured ones. That missed our marks, but beat predicting no change between like cases. This stack's HSE06 barrier for holes from Si into amorphous SiO₂, as a mean over its interfaces, is 0.61 eV (14%) under the median of 4 laboratories' measurements. This stack's HSE06 barrier for holes from amorphous HfO₂ into amorphous SiO₂, as a mean over its interfaces, is 0.54 eV (53%) under the median of 2 laboratories' measurements. This stack's HSE06 barrier for electrons from the valence edge of Si into amorphous SiO₂, as a mean over its interfaces, is 0.63 eV (15%) under the median of 2 laboratories' measurements. A 4×4 k-mesh moved r²SCAN's formation energies of seven defects by up to 0.03 eV (about 1%) in a stack on Si that is 12 Å wide, and a Si vacancy's by 0.18 eV (about 5%) in one of 11 Å. The search for forms had one round unless the method says two, and it can miss a lower one, above all in a glass. After one round, a harder search put some charge over 0.1 eV lower in r²SCAN in 18 of 70 random defects, by 0.55 eV on average (19% of those formation energies) and up to 1.3. After two, a third round did so in 8 of 50 others, by 0.47 eV on average (23% of those formation energies) and up to 1.0. A state with fewer than two unpaired electrons had our DFT code's light search for lower electronic states, and its standard one lowered none of 180 such states. In 139 defects, VASP's r²SCAN levels on the same structures differed by 0.02 eV on average (0.8% of the first layer's HSE06 gap). In 73 cases drawn at random, a wider search from another seed found a passivated form over 0.1 eV lower in r²SCAN for 21, by up to 3.44 eV (74% of its binding energy). In 69 cases, VASP's r²SCAN binding energy on the same structures differed by 0.03 eV on average (0.5%).", "notes": ["The stack was built round an H atom at this site, so a larger passivant may have less room than one that was there as the insulator grew.", "In each charge the search preferred forms in which the passivant stays as a cap on that atom. One with other bonds can be lower.", "With the passivant: No other charge was run, as no form had an orbital at the defect that could take one in that range. This cell can't show a shallow level.", "With the passivant: The defect may have further levels in its own layer's wider gap, since a charge whose orbital lies in the bands of Si can't be kept on it here.", "With the passivant: In charge 0 it lies 1.1 Å into the amorphous SiO₂ from interface 4, the lower (001) face of Si under SiO₂."], "conventions": "Edges, levels and orbitals count from each functional's own valence edge of Si, where that layer comes nearest to the bare defect. A built-in field makes that edge vary with depth, which moves any energy that changes the charge. A binding energy is what it takes to remove the passivant, and a reaction energy is negative where passivation gives energy off. A solid element has its r²SCAN structure, a dense k-mesh, and no spin unless it's Cr, Mn, Fe, Co or Ni. An energy at an edge or at mid-gap has the Fermi level there in Si, and each defect in its lowest held charge. Atoms keep their numbers in the clean stack, added ones follow those, and z runs across the layers. Each near atom is at its periodic image nearest the defect, so a bond may cross the cell's edge. An IAO charge is an atom's charge in our DFT code's intrinsic atomic orbitals.", "band_edges_eV": {"HSE06": {"Si": {"valence": 0.0, "conduction": 1.13}, "amorphous HfO₂": {"valence": -3.22, "conduction": 2.34}, "amorphous SiO₂": {"valence": -3.77, "conduction": 3.7}}, "HISS": {"Si": {"valence": 0.0, "conduction": 1.41}, "amorphous HfO₂": {"valence": -3.63, "conduction": 2.73}, "amorphous SiO₂": {"valence": -4.29, "conduction": 4.25}}, "TASK": {"Si": {"valence": 0.0, "conduction": 1.0}, "amorphous HfO₂": {"valence": -2.97, "conduction": 2.35}, "amorphous SiO₂": {"valence": -3.56, "conduction": 4.93}}, "r²SCAN": {"Si": {"valence": 0.0, "conduction": 0.76}, "amorphous HfO₂": {"valence": -2.72, "conduction": 1.73}, "amorphous SiO₂": {"valence": -3.18, "conduction": 3.18}}, "G₀W₀ from HSE06, in the bulk crystal, on HSE06's scale, with no like correction to the defect's levels": {"known_error": "G₀W₀'s edges aren't shown to be better than the hybrids'. It has no vertex terms or vibrations, its gap of Si is 1.41 eV, or 26% over the 1.12 measured at room temperature, and a start from r²SCAN made seven crystals' gaps 6 to 15% narrower.", "Si": {"valence": -0.55, "conduction": 0.86}}}, "binding_energy_eV": {"against a free CH₃ radical": {"with both in charge 0": {"HSE06": 3.44, "HISS": 3.48, "r²SCAN": 3.41}, "at the valence edge": {"HSE06": 3.2, "HISS": 3.13, "r²SCAN": 3.41}, "at mid-gap": {"HSE06": 3.44, "HISS": 3.48, "r²SCAN": 3.41}, "at the conduction edge": {"HSE06": 3.41, "HISS": 3.48, "r²SCAN": 3.41}}}, "reaction_energy_at_mid-gap_eV": {"exchanging atoms with graphite and H₂ molecules": {"HSE06": -2.33, "HISS": -2.49, "r²SCAN": -2.31}, "from CH₄, giving off 1/2 H₂": {"HSE06": -0.96, "HISS": -1.04, "r²SCAN": -1.07}}, "effect on the gap of Si": {"bare, it has a deep level in the gap; with the passivant, it is neutral across the gap": ["HSE06", "HISS"], "bare, it is neutral across the gap; with the passivant, it is neutral across the gap": ["r²SCAN"]}, "lowest_held_charges_as_the_Fermi_level_rises_through_that_gap": {"bare": {"HSE06": ["+1", "0", "−1"], "HISS": ["+1", "0"], "TASK": ["0", "−1"], "r²SCAN": ["0"]}, "passivated": {"HSE06": ["0"], "HISS": ["0"], "r²SCAN": ["0"]}}, "charge_transition_levels_eV": {"bare": {"+1/0": {"HSE06": 0.24, "HISS": 0.35, "TASK": -0.19, "r²SCAN": -0.03}, "0/−1": {"HSE06": 1.09, "HISS": 1.45, "TASK": 0.81, "r²SCAN": 0.84}}, "passivated": "No deep level was found."}, "agreement_of_the_functionals": {"spread_of_the_binding_energy_at_mid-gap": "0.07 eV, or 2% of HSE06's binding energy", "all_give_the_reaction_with_the_elements_one_sign": true, "all_give_one_effect_on_the_gap": false}, "bare_at_mid-gap_in_HSE06": [{"charge": "0", "net_spin_moment_mu_B": 1, "atoms": [{"atom": "Si4", "bonds_angstrom": {"O110": 1.639, "Si10": 2.335, "Si15": 2.344}, "bond_angles_degrees": [103.5, 103.7, 115.3], "iao_charge": 0.53, "iao_charge_in_the_clean_stack": 0.7}], "largest_move_of_a_host_atom_angstrom": {"within 5 Å": 0.03, "beyond": 0.01}, "hirshfeld_spins": {"Si4": 0.59}, "hyperfine_couplings_MHz": [{"atom": "Si4", "isotope": "Si-29", "isotropic": -445.8, "principal_values": [-576.1, -382.0, -379.4]}, {"atom": "Si15", "isotope": "Si-29", "isotropic": -39.5, "principal_values": [-52.4, -34.1, -32.2]}, {"atom": "Si10", "isotope": "Si-29", "isotropic": -35.4, "principal_values": [-52.0, -27.9, -26.2]}, {"atom": "O110", "isotope": "O-17", "isotropic": -28.4, "principal_values": [-45.4, -20.3, -19.6]}], "localised_orbitals": [{"eV": -0.21, "spin": "up", "filling": 1.0, "share_on_the_near_atoms": 0.72, "largest_shares": {"Si4": 0.39, "Si10": 0.07, "Si15": 0.07}}, {"eV": 1.5, "spin": "down", "filling": 0.0, "share_on_the_near_atoms": 0.47, "largest_shares": {"Si4": 0.22, "Si10": 0.05, "Si15": 0.05}}], "included_correction_for_periodic_images_eV": 0.0}], "passivated_in_HSE06": [{"charge": "0", "net_spin_moment_mu_B": 0, "atoms": [{"atom": "C290", "bonds_angstrom": {"H292": 1.086, "H291": 1.09, "H293": 1.092, "Si4": 1.857}, "bond_angles_degrees": [105.8, 108.5, 109.0, 109.1, 112.1, 112.2], "iao_charge": -0.82}, {"atom": "H291", "bonds_angstrom": {"C290": 1.09}, "iao_charge": 0.19}, {"atom": "H292", "bonds_angstrom": {"C290": 1.086}, "iao_charge": 0.19}, {"atom": "H293", "bonds_angstrom": {"C290": 1.092}, "iao_charge": 0.19}, {"atom": "Si4", "bonds_angstrom": {"O110": 1.632, "C290": 1.857, "Si10": 2.352, "Si15": 2.353}, "bond_angles_degrees": [100.8, 104.4, 105.6, 110.8, 112.0, 121.2], "iao_charge": 0.89, "iao_charge_in_the_clean_stack": 0.7}], "new_bonds_angstrom": {"Si4–C290": 1.86, "C290–H291": 1.09, "C290–H292": 1.09, "C290–H293": 1.09}, "largest_move_of_a_host_atom_angstrom": {"within 5 Å": 0.13, "beyond": 0.04}, "included_correction_for_periodic_images_eV": 0.0, "near_atoms_angstrom": {"C290": [0.06, 0.05, -0.13], "H293": [0.16, -0.89, -0.67], "H292": [1.05, 0.48, -0.01], "H291": [-0.56, 0.73, -0.71], "Si4": [-0.71, -0.37, 1.51], "O110": [-1.87, -1.47, 1.17], "O115": [2.31, 2.4, 0.25], "Si15": [0.81, -1.53, 2.88], "O152": [0.34, 3.17, -1.29], "Si10": [-1.96, 1.21, 2.72], "O155": [-2.46, -1.7, -1.98], "Si185": [1.95, 2.85, -1.25], "O199": [2.41, 1.67, -2.26], "O117": [1.98, -3.34, 0.17], "Si7": [2.39, -2.74, 1.64], "O108": [3.49, -1.58, 1.35], "O177": [3.38, -1.85, -1.55], "Si3": [-2.86, -2.7, 1.54], "O223": [1.31, -3.47, -2.29], "Si257": [2.61, -3.25, -1.32], "Si5": [2.71, 3.0, 1.72], "O192": [0.64, -1.71, -4.04], "Si228": [-0.77, 4.38, -1.42], "Si20": [-0.48, -2.92, 4.26], "Si19": [-3.27, -0.18, 4.11]}}], "hydrogen's_vibrations_in_r²SCAN": {"charge": "0", "stretches_with_only_that_bond's_atoms_moving_per_cm": [{"bond": "C290–H293", "length_angstrom": 1.094, "with_H": {"harmonic": 3060, "anharmonic_fundamental": 2943}, "with_D": {"harmonic": 2246, "anharmonic_fundamental": 2183}}]}, "run_times": ["r²SCAN relaxation in our DFT code, 8 runs (288 to 289 atoms): 156 to 419 s each on 16 vCPUs (AMD EPYC).", "search of the defect's forms with the learned potential PET-MAD, 3 runs (288 to 292 atoms): 217 to 836 s each on 16 vCPUs (AMD EPYC, Intel Xeon).", "r²SCAN single point with a search for lower states in our DFT code, 4 runs (288 to 289 atoms): 178 to 236 s each on 32 vCPUs (AMD EPYC).", "r²SCAN rough single points on the proposed forms in our DFT code, 5 runs (288 to 292 atoms): 101 to 272 s each on 16 vCPUs (AMD EPYC, AMD EPYC 9755, Intel Xeon 6975P-C).", "HSE06 relaxation in our DFT code (289 atoms): 481 s on 32 vCPUs (AMD EPYC).", "HSE06 single point with a search for lower states in our DFT code, 3 runs (288 to 292 atoms): 65 to 79 s each on one H100.", "HSE06 relaxation in our DFT code, 2 runs (288 atoms): 23 s each on one H200.", "HSE06 relaxation in our DFT code, 2 runs (288 to 292 atoms): 24 to 43 s each on one H100.", "HSE06 single point with a search for lower states in our DFT code, 2 runs (288 atoms): 70 s each on one H200.", "HISS single point with a search for lower states in our DFT code, 4 runs (288 to 289 atoms): 90 to 111 s each on one H200.", "TASK single point with a search for lower states in our DFT code, 4 runs (288 to 289 atoms): 183 to 395 s each on 32 vCPUs (AMD EPYC).", "r²SCAN relaxation in our DFT code, 8 runs (292 atoms): 14 to 24 s each on one H100.", "relaxations with a learned potential, and not DFT, 2 runs (292 atoms): 11 to 17 s each on one shared H100.", "r²SCAN single point with a search for lower states in our DFT code (292 atoms): 20 s on one H100.", "HISS single point with a search for lower states in our DFT code (292 atoms): 95 s on one H100.", "r²SCAN displacements of hydrogen in our DFT code (292 atoms): 841 s on 16 vCPUs (AMD EPYC 9755)."]}